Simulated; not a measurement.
{"formula": "Mn2CrVSe6", "space_group": "R3", "property": "Bader charges", "method": {"name": "r²SCAN, with Bader's analysis of the density", "program": "our DFT code", "known_error": "In our tests on over 100 crystals, our DFT code's and VASP's mean charges of an element differed by 0.01 e in the median, and by about 0.3 e at most, in perchlorates, where our DFT code's match a calculation with all the electrons."}, "notes": ["A Bader charge is not an oxidation state: in a salt it's usually smaller, and in an alloy it also counts how the atoms share the space.", "Our own script averages the atoms' charges, and gives any maximum of the density on a bond between two like atoms of a non-metal or metalloid to those atoms.", "Electrons between the atoms, as in an electride, count as an atom's unless the density has a maximum there.", "The remaining notes are on the crystal's structure and ground state.", "Without a U, r²SCAN can turn an insulating sulfide or selenide with moments into a metal, as r²SCAN did GaV₄S₈ in our tests, though most such metals had no gap in HSE06 either.", "r²SCAN can give a metal moments that are too large, or that the real one lacks, and can choose the wrong order."], "caution": "The crystal's structure or ground state is in some doubt; see the notes after the results.", "structure": {"cell": {"a": 6.445, "c": 17.142}, "sites": [["Mn", "3a", 0, 0, 0], ["Mn", "3a", 0, 0, 0.5001], ["Cr", "3a", 0, 0, 0.1885], ["V", "3a", 0, 0, 0.6902], ["Se", "9b", -0.002, 0.686, 0.5947], ["Se", "9b", 0.0223, 0.353, 0.7618]], "relaxed_in": "r²SCAN", "starting_structure": "a calculated one from the Alexandria database"}, "values": {"mean_charges_e": {"Mn": 1.19, "Cr": 1.24, "V": 1.37, "Se": -0.83}, "mean_basin_volumes_Å3": {"Mn": 11.2, "Cr": 11.0, "V": 10.9, "Se": 26.9}}, "ground_state": {"method": "r²SCAN", "program": "our DFT code", "energy_above_hull_meV_per_atom": 49, "magnetic_order": "ferromagnetic"}, "notes_on_the_results": {"notes": ["The remaining notes are on the crystal's structure and ground state.", "The Mn and V ions lie on a symmetry axis and, by a rough count from the net moment, may have their d level partly filled, and no run started from a Jahn–Teller distortion that alternates from ion to ion. So r²SCAN could have missed a gap that needs such a distortion, or an order of the orbitals or charges."]}, "run_times": {"this_property": ["Our DFT code, r²SCAN single point with Bader charges (10 atoms, 448 k-points, spin-polarised): 74 s on 16 vCPUs (AMD EPYC)."]}}